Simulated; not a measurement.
{"formula": "K2CdPuS4", "space_group": "P2/m", "property": "electric field gradients and quadrupole couplings", "method": {"name": "r²SCAN+rVV10", "program": "dft", "known_error": "In our tests on 74 crystals, none a known magnet or with a U, 83 quadrupole couplings lay typically 10% from the measured ones, but small ones can be far off, and in four salts with nearly degenerate d orbitals Fe's Mössbauer splittings were mostly 1.6 to 3 times too large."}, "notes": ["The gradients are for atoms at rest. Vzz is the tensor's principal value of largest size. A coupling is the size of eQVzz/h, for the isotope's tabulated quadrupole moment Q (Stone, IAEA, INDC(NDS)-0833, 2021). A site's number counts its element's sites in the structure's order.", "Spin–orbit coupling is left out, which can move the gradients at and beside Pu. In our tests it moved some heavy elements' by next to nothing, and Bi's in Bi₂Se₃ by over half.", "The gradients are those of the magnetic state, whose order, uneven filling of the orbitals or slight distortion can give a site a gradient or an asymmetry that the structure's symmetry forbids. Where it makes a site's atoms differ, the largest is given. An NQR line leaves out the hyperfine field of that order, which would split it.", "The remaining notes are on the crystal's structure and ground state.", "A partly filled 5f shell has several states in r²SCAN, and a calculation can end in one that is up to 0.1 eV per atom above the lowest, with another gap and another ranking of the magnetic orders.", "r²SCAN puts the filled 5f levels of plutonium too high and the empty ones too low, so the real gap may be much wider than r²SCAN's.", "r²SCAN+rVV10 can choose the wrong magnetic order, or give one to a crystal that really has none."], "caution": "Some of these results are doubtful; see the notes after them.", "values": {"sites": {"K1": {"Vzz_1e21_V_per_m2": -1.91, "asymmetry": 0.07, "Vzz_axis": "at 47° to its shortest bond (to S)", "isotope": "39K", "quadrupole_coupling_size_MHz": 2.78, "highest_NQR_line_MHz": 1.39}, "K2": {"Vzz_1e21_V_per_m2": -2.13, "asymmetry": 0.27, "Vzz_axis": "at 39° to its shortest bond (to S)", "isotope": "39K", "quadrupole_coupling_size_MHz": 3.11, "highest_NQR_line_MHz": 1.57}, "Cd": {"Vzz_1e21_V_per_m2": 3.53, "asymmetry": 0.59}, "Pu": {"Vzz_1e21_V_per_m2": null}, "S1": {"Vzz_1e21_V_per_m2": 3.26, "asymmetry": 0.56, "isotope": "33S", "quadrupole_coupling_size_MHz": 5.47, "highest_NQR_line_MHz": 2.87}, "S2": {"Vzz_1e21_V_per_m2": -0.86, "asymmetry": 0.45, "isotope": "33S", "quadrupole_coupling_size_MHz": 1.44, "highest_NQR_line_MHz": 0.743}}}, "structure": {"cell": {"a": 6.81, "b": 4.052, "c": 7.656, "beta": 108.49}, "sites": [["K", "1a", 0, 0, 0], ["K", "1e", 0.5, 0.5, 0], ["Cd", "1f", 0, 0.5, 0.5], ["Pu", "1g", 0.5, 0, 0.5], ["S", "2m", 0.2396, 0, 0.7001], ["S", "2n", 0.2747, 0.5, 0.2939]], "relaxed_in": "r²SCAN+rVV10", "starting_structure": "a calculated one from the Alexandria database"}, "ground_state": {"method": "r²SCAN+rVV10", "program": "dft", "energy_above_hull_meV_per_atom": 22, "magnetic_order": "ferromagnetic", "kind_of_order_is_decided_in_this_method": false}, "notes_on_the_results": {"notes": ["In 10²¹ V/m², Vzz comes out as +15.7 (asymmetry 0.82) at Pu. That isn't given as a value, since the f shell may be partly filled, and this calculation can't be relied on for which of its orbitals are filled.", "Where the asymmetry is near 1, Vzz's sign and axis say little.", "The remaining notes are on the crystal's structure and ground state.", "The ground state's moments on plutonium are the spins alone, without the orbital moments that spin–orbit coupling brings. The real moments on plutonium, and their order, may be quite different, or they may vanish.", "The magnetic order is undecided, since the lowest states are too close to rank with confidence."]}, "run_times": {"this_property": ["r²SCAN+rVV10 single point with electric field gradients (8 atoms, 240 k-points, spin-polarised): 62 s on 16 vCPUs (Intel Xeon)."]}}